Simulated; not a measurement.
{"formula": "La2IrZn", "space_group": "P2_1/m", "property": "electric field gradients and quadrupole couplings", "method": {"name": "r²SCAN", "program": "dft", "known_error": "These runs use's own PAW data, which differ from the ground state's."}, "notes": ["The gradients are for atoms at rest. Vzz is the tensor's principal value of largest size. A coupling is the size of eQVzz/h, for the isotope's tabulated quadrupole moment Q (Stone, IAEA, INDC(NDS)-0833, 2021). A site's number counts its element's sites in the structure's order.", "Spin–orbit coupling is left out, which can move the gradients at and beside Ir. In our tests it moved some heavy elements' by next to nothing, and Bi's in Bi₂Se₃ by over half."], "caution": "Some of these results are doubtful; see the notes after them.", "structure": {"cell": {"a": 6.119, "b": 4.413, "c": 8.137, "beta": 111.41}, "sites": [["La", "2e", 0.1815, 0.25, 0.4182], ["La", "2e", 0.7255, 0.25, 0.941], ["Ir", "2e", 0.1383, 0.25, 0.784], ["Zn", "2e", 0.6355, 0.25, 0.2849]], "relaxed_in": "r²SCAN", "starting_structure": "a calculated one from the Alexandria database"}, "values": {"sites": {"La1": {"Vzz_1e21_V_per_m2": 3.68, "asymmetry": 0.34, "isotope": "139La", "quadrupole_coupling_size_MHz": 18.3, "highest_NQR_line_MHz": 3.88}, "La2": {"Vzz_1e21_V_per_m2": -2.92, "asymmetry": 0.77, "isotope": "139La", "quadrupole_coupling_size_MHz": 14.5, "highest_NQR_line_MHz": 2.91}, "Ir": {"Vzz_1e21_V_per_m2": 21.2, "asymmetry": 0.04, "Vzz_axis": "at 85° to its shortest bond (to Zn)", "isotope": "191Ir", "quadrupole_coupling_size_MHz": 417, "highest_NQR_line_MHz": 209}, "Zn": {"Vzz_1e21_V_per_m2": 6.16, "asymmetry": 0.02, "isotope": "67Zn", "quadrupole_coupling_size_MHz": 18.2, "highest_NQR_line_MHz": 5.45}}}, "ground_state": {"method": "r²SCAN", "program": "dft", "energy_above_hull_meV_per_atom": 16, "magnetic_order": "none"}, "notes_on_the_results": {"notes": ["By Löwdin's projections in the DFT code, Ir's d orbitals hold 8.16 electrons, and dxy + dx²−y² − (dxz + dyz)/2 − dz² is 0.00, with z along the axis of Vzz. These counts move charge from anions to cations, so they compare only between sites with like neighbours, and to about 0.03 electron. A positive imbalance makes Vzz more positive, but uneven p orbitals, which aren't counted, often outweigh it.", "The gradient at Ir is less sure than the known error says.", "At La1, La2 and Zn, a coarser mesh of k-points may change the gradient by up to a quarter, or by 0.04 × 10²¹ V/m² where it is small.", "The remaining notes are on the crystal's structure and ground state.", "Learned potentials relaxed some other structures of this formula and put them higher, and DFT didn't calculate them, so one may still be lower."]}, "run_times": {"this_property": ["r²SCAN single point with electric field gradients (8 atoms, 2,002 k-points): 91 s on 16 vCPUs (Intel Xeon).", "r²SCAN single point with electric field gradients on a coarser k-mesh as a check (8 atoms, 960 k-points): 77 s on 4 vCPUs (Intel Xeon).", "r²SCAN single point (8 atoms, 432 k-points): 19 s on 16 vCPUs (AMD EPYC).", "Together these used 34 vCPU-minutes."]}}